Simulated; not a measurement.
{"formula": "Ca2PdF6", "space_group": "P4_2/mnm", "property": "band gap and magnetic moments under pressure", "method": {"name": "r²SCAN, from cells of slightly less and more volume with the shape and atoms relaxed, at 0 K", "program": "dft", "known_error": "In our tests of r²SCAN on nine mostly stiff crystals without moments, the gap's dE/d ln V was on average 1.0 eV from the measured one and its dE/dP 7 meV per GPa, though a soft crystal's error per GPa can be many times that, and those tests say nothing of a magnet's slopes."}, "notes": ["The remaining notes are on the crystal's structure and ground state.", "r²SCAN can choose the wrong magnetic order, or give one to a crystal that really has none."], "caution": "Some of these results are doubtful; see the notes after them.", "values": {"gap_slope_with_pressure_meV_per_GPa": -16.9, "gap_slope_with_log_volume_eV": 1.33, "least_direct_gap_slope_with_log_volume_eV": 1.31, "log_moment_slope_with_log_volume": 0.01, "hydrostatic_bulk_modulus_GPa": 78.6}, "structure": {"cell": {"a": 5.111, "c": 10.52}, "sites": [["Ca", "4e", 0, 0, 0.334], ["Pd", "2a", 0, 0, 0], ["F", "4f", 0.3013, 0.3013, 0], ["F", "8j", 0.3096, 0.3096, 0.337]], "relaxed_in": "r²SCAN", "starting_structure": "a calculated one from the Alexandria database"}, "ground_state": {"method": "r²SCAN", "program": "dft", "energy_above_hull_meV_per_atom": 69, "band_gap_eV": 2.47, "magnetic_order": "antiferromagnetic"}, "notes_on_the_results": {"notes": ["With 2% less and more volume (steps of 0.02 in ln V), and the shape and atoms relaxed, in the same magnetic order, the pressure changes by +1.64 and −1.50 GPa, which is a bulk modulus of 78.6 GPa. Each 1% of volume changes a by 0.42% and c by 0.15%.", "The r²SCAN gap changes by −27 meV when squeezed and by +26 meV when stretched, so dE/d ln V is 1.33 eV and dE/dP is −16.9 meV per GPa.", "The gap stays direct, so the least direct gap has nearly the same slope.", "The integral of the spin density's size, which is 0.23 μB per atom, changes by −0.03% when squeezed and by +0.03% when stretched, so d ln m/d ln V is 0.01.", "Its elastic constants give a hydrostatic bulk modulus of 73.8 GPa instead, so the modulus and any slopes are rough.", "The remaining notes are on the crystal's structure and ground state.", "Another structure of this formula, one built by analogy with a form of Ba₂PdF₆, in space group Cmce, lies 59 meV per atom below the crystal.", "Without a U, the gap in r²SCAN of a compound with moments on an open d shell can be several times too narrow."]}, "run_times": {"this_property": ["r²SCAN relaxation in a fixed cell, 6 runs (36 atoms, 72 k-points, spin-polarised): from 22 s (1 step) to 2.3 min (3 steps) on 16 vCPUs, summing to 8.1 min.", "r²SCAN single point with band energies, 3 runs (36 atoms, 72 k-points, spin-polarised): from 24 s to 77 s (both of those: bands at 16 k-points) on 16 vCPUs, summing to 2.9 min.", "Together these used 2.9 vCPU-hours."]}}